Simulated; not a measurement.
{"formula": "Yb2Mn12P7", "space_group": "P-6", "property": "magnetic moments under pressure", "method": {"name": "r²SCAN, from cells of slightly less and more volume with the shape and atoms relaxed, at 0 K", "program": "dft", "known_error": "In our tests of r²SCAN on three strongly magnetic metals, the net moment's fall with pressure was within 12% of the measured one in two of them, but three times too small in YFe₂, and in 29 crystals whose d ln m/d ln V was 1 or more, another meta-GGA found no magnetic order in half, and typically differed by a factor of two in the rest."}, "notes": ["r²SCAN can give V, Cr or Mn moments that are too large, or that the real metal lacks, and may then make it far too soft. In one test, on ten metals in which a third or more of the atoms were of those elements and had at least 1 μB, three bulk moduli were 24 to 43% below the measured ones, and the rest within 18%.", "The values leave out spin–orbit coupling.", "The remaining notes are on the crystal's structure and ground state.", "r²SCAN binds trivalent Yb too weakly, by about 0.6 eV for each Yb atom beyond its usual error, and divalent YbCl₂ by 0.4, in our tests against measurement. It also puts Yb's filled 4f levels too high, which narrows the gap of a compound of divalent Yb or closes it.", "r²SCAN can give a metal moments that are too large, or that the real one lacks, and can choose the wrong order.", "r²SCAN's large moments on Mn made several metals' volumes over 5% too large in our tests."], "caution": "The crystal's structure or ground state is in some doubt; see the notes after the results.", "structure": {"cell": {"a": 9.651, "c": 3.676}, "sites": [["Yb", "1a", 0, 0, 0], ["Yb", "1d", "1/3", "2/3", 0.5], ["Mn", "3j", 0.0979, 0.3828, 0], ["Mn", "3j", 0.3921, 0.218, 0], ["Mn", "3k", 0.0516, 0.7657, 0.5], ["Mn", "3k", 0.5363, 0.1049, 0.5], ["P", "1e", "2/3", "1/3", 0], ["P", "3j", 0.0844, 0.6219, 0], ["P", "3k", 0.2481, 0.0448, 0.5]], "relaxed_in": "r²SCAN", "starting_structure": "a calculated one from the Materials Project"}, "values": {"log_moment_slope_with_log_volume": 1.18, "hydrostatic_bulk_modulus_GPa": 80.8}, "ground_state": {"method": "r²SCAN", "program": "dft", "energy_above_hull_meV_per_atom": 0, "magnetic_order": "antiferromagnetic"}, "notes_on_the_results": {"notes": ["With 2% less and more volume (steps of 0.02 in ln V), and the shape and atoms relaxed, in the same magnetic order, the pressure changes by +1.67 and −1.56 GPa, which is a bulk modulus of 80.8 GPa. Each 1% of volume changes a by 0.31% and c by 0.38%.", "The integral of the spin density's size, which is 2.03 μB per atom, changes by −2.45% when squeezed and by +2.29% when stretched, so d ln m/d ln V is 1.18.", "The remaining notes are on the crystal's structure and ground state.", "A non-collinear magnetic order, of which none was calculated, is likely to be lower.", "In its magnetic order, a distortion strains the crystal by up to 0.3% and shifts atoms by up to 0.03 Å, which is averaged out in the structure that is given.", "Spin–orbit coupling takes the ground state's density of states at the Fermi level from 0.54 to 0.67 per eV per atom."]}, "run_times": {"this_property": ["r²SCAN relaxation in a fixed cell, with its SCF unconverged (42 atoms, 160 k-points, spin-polarised): 63 min on 16 vCPUs (AMD EPYC).", "r²SCAN relaxation in a fixed cell (42 atoms, 160 k-points, spin-polarised, 3 steps): 1.8 h on 32 vCPUs (Intel Xeon).", "r²SCAN relaxation in a fixed cell, 6 runs (42 atoms, 160 k-points, spin-polarised): from 28 min (1 step) to 2.1 h (4 steps) on 16 vCPUs, summing to 7.2 h.", "Together these used 191 vCPU-hours."]}}